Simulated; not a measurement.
{"stack_from_the_bottom_up": "RuAl(110) | 11 atomic planes of N-terminated TiN(111) | RuAl(110)", "subject": "The electrical resistance and the adhesion of a thin crystalline layer between two conductors, as at the floor of a via in a chip's wiring.", "series": ["Conductors on both sides of 11 atomic planes of N-terminated TiN(111) (what changes is the conductor, and with it the match of the lattices)", "Films of N-terminated TiN(111) between two crystals of RuAl(110) (what changes is the film's thickness)"], "method": {"structure": "Plane-wave PAW r²SCAN in our DFT code, at 0 K, with a smooth cutoff centred on 510 eV and no spin–orbit coupling. The slab has 230 atoms and 76 Å², with vacuum beyond it and a dipole correction. Its crystals share one plane lattice, at which each bulk was relaxed along the normal. Each lead's outer planes keep that bulk's spacing, and the upper ones move as one block. The rest was relaxed with 10 k-points in the plane and 0.2 eV of Gaussian smearing, without spin.", "search": "The learned potentials PET-MAD-XS and PET-MAD proposed forms, in 360 relaxations and short anneals. Those varied each crystal's translation and twin, and the number of each lead's atoms at its face (by whole formula units), which come from or go to its bulk. 2 of 2 independent searches ended within 0.01 J/m² of PET-MAD's lowest. r²SCAN relaxed 4 forms, and the lowest that kept both leads' crystals whole is given. The faces, their terminations and orientation, and the repeat were chosen, and not searched. The interfaces were kept sharp, so mixing and reaction weren't tried.", "resistance": "Landauer transmission at zero bias between two semi-infinite perfect crystals, from plane-wave PAW DFT in our DFT code, in r²SCAN, PBEsol and LAK (the meta-GGA of Lebeda, Aschebrock and Kümmel), all on one structure. The junction's potential comes from a slab of 350 atoms, with about 15 Å or more of each crystal, k-points that span 38 Å or more, a Gaussian smearing of 0.1 eV and no search for lower electronic states. Each crystal's potential comes from a bulk run of its own. The plane waves fade out smoothly around 510 eV in r²SCAN, 480 eV in PBEsol and 570 eV in LAK. The conductance per area, G, is averaged over the electrons' energies at 300 K, with the atoms at rest, and is summed over 74 inequivalent k-points in r²SCAN, on a fixed mesh of 18×8. With G₁ and G₂ the perfect crystals' ballistic conductances, the specific resistance is 1/G − (1/G₁ + 1/G₂)/2, a formula that takes the arriving electrons' directions to be randomised. 1 fΩ m² is 10⁻¹⁵ Ω m².", "adhesion": "The work of adhesion parts two materials. A bare lead is left with a perfect, pure face, for which any atoms come from or go to its bulk, and a film stays on its other side. The stack has the same layers from both ends, so only its upper side was parted. Each half keeps the stack's plane lattice, and was shaken and relaxed by r²SCAN, with no search for reconstructions. The energies are single points with 22 k-points and 0.15 eV of smearing, extrapolated to none, each with a search for lower electronic states, which tries other magnetic orders in r²SCAN only. PBEsol and RPBE use r²SCAN's structures, scaled evenly to their own mean volume of the two leads."}, "checks_and_errors": {"resistance": "This method missed its lab check. On sharp joins of 27 pairs of elemental metals, the main method differed from the resistances measured in cold, mostly sputtered multilayers by a factor of 1.8 on average, with 16 too high, and several off by over threefold. A magnet counted by a quarter of the sum of its two spins' resistances. Without the 4 pairs that mix most in those samples the mean factor was 1.6. Where two pairs' measurements differ by over 75%, it ordered them rightly 83% of the time. Through a layer of h-BN it was many orders of magnitude under the one measurement, whose transferred sheet may not have been in clean contact. We found no usable measurement for a conducting liner, a residue or a compound's join. As a second code, SIESTA with TBtrans repeated 88 of our smaller junctions in PBEsol, on the same structures and by the same formula. Of those, 53 had a liner or residue, and 81 were drawn at random. It gave no result on 2 more. It hadn't finished 2 more. Our DFT code's whole resistance differed from SIESTA's by a median 1.9%, and by at most 17%.", "adhesion": "Works of adhesion missed our lab check, on 12 similar pairs, nearly all with Cu. Clean cells at 0 K differed from the measurements, most of which were made hot, by 99% of their size on average (10 too high).", "our_tests_of_these_stacks": "In 12 stacks, longer leads with refined k-points moved the resistance by under 4%, but by 9% through graphene. In eight, denser k-points moved the work by under 1%. Relaxing 4 Å more of each lead moved the work by up to 3%, and the resistance by up to 4% in six joins and by 5, 9 and 21% through three crystalline films. In 11 such stacks drawn at random, a search of twice the effort from another seed found a form over 0.01 J/m² lower once, by 0.08 J/m². The match matters more: Mo(001) | TiN(001) | Mo(001) had about three times the resistance and twice the adhesion with Mo[100] along TiN[110], atom for atom, as with their cube axes aligned, at 8:9 cells. ", "limits": "The film has no vacancies or grain boundaries, and its atoms are at rest, so it lacks a real film's own resistivity, and its resistance needn't rise with its thickness. A real liner is often amorphous, off its formula or oxidised. A small repeat has no widely spaced misfit dislocations, and fixes the crystals' orientation and strain."}, "layers_in_r²SCAN": {"lower RuAl": {"crystal": "CsCl type", "surface_cells": 6, "principal_strains_in_the_plane_percent": [0.8, 0.1], "strain_along_the_normal_percent": -0.3}, "TiN": {"crystal": "rock salt", "surface_cells": 10, "principal_strains_in_the_plane_percent": [-0.2, -1.6], "height_from_its_lowest_atom_to_its_highest_A": 12.37, "mean_and_largest_distance_of_an_atom_from_its_crystal's_site_A": [0.05, 0.23], "least_angle_between_its_closest_rows_of_metal_atoms_and_those_of_the_crystal_below_deg": 19}, "upper RuAl": {"crystal": "CsCl type", "surface_cells": 6, "principal_strains_in_the_plane_percent": [0.8, 0.1], "strain_along_the_normal_percent": -0.3, "least_angle_between_its_closest_rows_of_metal_atoms_and_those_of_the_crystal_below_deg": 19}, "atoms_added_to_the_lower_and_the_upper_lead's_perfect_face": [0, 0]}, "resistance": {"by_method": {"r²SCAN": {"specific_resistance_fOhm_m2": 2.49, "conductance_per_fOhm_m2": 0.3105, "perfect_crystal's_ballistic_conductance_per_fOhm_m2": 1.36, "percent_of_channels_reflected": 77.2, "change_in_the_resistance_on_every_other_k_point_percent": 1.9}, "PBEsol": {"specific_resistance_fOhm_m2": 2.31, "conductance_per_fOhm_m2": 0.3282, "perfect_crystal's_ballistic_conductance_per_fOhm_m2": 1.37, "percent_of_channels_reflected": 76.0, "change_in_the_resistance_on_every_other_k_point_percent": 1.6}, "LAK": {"specific_resistance_fOhm_m2": 2.64, "conductance_per_fOhm_m2": 0.2962, "perfect_crystal's_ballistic_conductance_per_fOhm_m2": 1.36, "percent_of_channels_reflected": 78.3, "change_in_the_resistance_on_every_other_k_point_percent": 1.8}}, "range_across_methods_as_percent_of_their_mean": 13.3, "what_it_adds_to_a_via_of_10_by_10_nm_in_r²SCAN_ohm": 24.9}, "adhesion": {"TiN | upper RuAl": {"work_of_adhesion_J_m2": {"r²SCAN": 2.75, "PBEsol": 3.33, "RPBE": 2.0}, "work_functions_of_the_parted_faces_in_r²SCAN_eV": {"lower half": 6.96, "upper half": 4.78}}}, "with_copper_for_comparison": {"Cu(111) | 11 atomic planes of N-terminated TiN(111) | Cu(111)": {"specific_resistance_fOhm_m2": {"r²SCAN": 2.75, "PBEsol": 2.39, "LAK": 2.96}, "work_of_adhesion_J_m2": {"r²SCAN": 1.85, "PBEsol": 2.18, "RPBE": 0.94}}}, "bonds_and_charges_in_r²SCAN": {"lower RuAl | TiN": {"spacing_of_the_two_first_layers_A": 1.65, "their_ranges_of_heights_A": [0.24, 0.26], "pairs_of_the_two_materials": {"Al-N": {"shortest_A": 1.89, "within_2.3_A": {"per_nm2": 10.5, "mean_A": 2.02}}, "Al-Ti": {"shortest_A": 2.81, "within_3.19_A": {"per_nm2": 9.2, "mean_A": 3.02}}, "Ru-N": {"shortest_A": 1.94, "within_2.59_A": {"per_nm2": 14.4, "mean_A": 2.15}}, "Ru-Ti": {"shortest_A": 2.67, "within_3.48_A": {"per_nm2": 14.4, "mean_A": 3.06}}}, "atoms_at_the_interface": {"lower RuAl": {"Al": {"atoms": 6, "mean_bader_charge_e": 2.23, "mean_hirshfeld_moment_muB": 0.0}, "Ru": {"atoms": 6, "mean_bader_charge_e": -1.05, "mean_hirshfeld_moment_muB": 0.01}}, "TiN": {"N": {"atoms": 10, "mean_bader_charge_e": -1.67, "mean_hirshfeld_moment_muB": 0.0}}}}, "TiN | upper RuAl": {"spacing_of_the_two_first_layers_A": 1.66, "their_ranges_of_heights_A": [0.28, 0.39], "pairs_of_the_two_materials": {"N-Al": {"shortest_A": 1.9, "within_2.3_A": {"per_nm2": 10.5, "mean_A": 2.05}}, "N-Ru": {"shortest_A": 1.92, "within_2.59_A": {"per_nm2": 14.4, "mean_A": 2.15}}, "Ti-Al": {"shortest_A": 2.89, "within_3.19_A": {"per_nm2": 7.9, "mean_A": 2.99}}, "Ti-Ru": {"shortest_A": 2.65, "within_3.48_A": {"per_nm2": 14.4, "mean_A": 3.0}}}, "atoms_at_the_interface": {"TiN": {"N": {"atoms": 10, "mean_bader_charge_e": -1.66, "mean_hirshfeld_moment_muB": 0.0}}, "upper RuAl": {"Ru": {"atoms": 6, "mean_bader_charge_e": -1.04, "mean_hirshfeld_moment_muB": 0.02}, "Al": {"atoms": 6, "mean_bader_charge_e": 2.22, "mean_hirshfeld_moment_muB": 0.0}}}}, "the leads' deeper relaxed planes": {"lower RuAl": {"Al": {"atoms": 12, "mean_bader_charge_e": 2.12, "mean_hirshfeld_moment_muB": 0.0}, "Ru": {"atoms": 12, "mean_bader_charge_e": -2.2, "mean_hirshfeld_moment_muB": 0.01}}, "upper RuAl": {"Ru": {"atoms": 12, "mean_bader_charge_e": -2.21, "mean_hirshfeld_moment_muB": 0.01}, "Al": {"atoms": 12, "mean_bader_charge_e": 2.12, "mean_hirshfeld_moment_muB": 0.0}}}, "net_bader_charge_e_per_nm2": {"lower RuAl": 8.1, "TiN": -16.0, "upper RuAl": 7.9}}, "notes": ["r²SCAN found moments of up to 0.4 μB in the stack, 0.4 μB in the lower half and 0.4 μB in the upper half, counting the slab's far faces. The other methods' single points lost them, so those moments may be an artefact of r²SCAN."], "structure": {"about": "The relaxed slab. Its first 24 atoms and its next 24 are perfect crystal, which the lower and the upper lead continue.", "cell_A": [[5.1723, 0.0, 0.0], [0.0, 14.7302, 0.0], [0.0, 0.0, 46.0]], "atoms_A": [["Al", 0.862, 9.82, 8.602], ["Al", 4.31, 12.275, 8.602], ["Al", 2.586, 0.0, 8.602], ["Al", 0.862, 2.455, 8.602], ["Al", 4.31, 4.91, 8.602], ["Al", 2.586, 7.365, 8.602], ["Ru", 3.448, 9.82, 8.602], ["Ru", 1.724, 12.275, 8.602], ["Ru", 0.0, 0.0, 8.602], ["Ru", 3.448, 2.455, 8.602], ["Ru", 1.724, 4.91, 8.602], ["Ru", 0.0, 7.365, 8.602], ["Al", 4.31, 8.593, 6.5], ["Al", 2.586, 11.048, 6.5], ["Al", 0.862, 13.503, 6.5], ["Al", 4.31, 1.228, 6.5], ["Al", 2.586, 3.683, 6.5], ["Al", 0.862, 6.138, 6.5], ["Ru", 1.724, 8.593, 6.5], ["Ru", 0.0, 11.048, 6.5], ["Ru", 3.448, 13.503, 6.5], ["Ru", 1.724, 1.228, 6.5], ["Ru", 0.0, 3.683, 6.5], ["Ru", 3.448, 6.138, 6.5], ["Ru", 3.961, 3.379, 36.562], ["Ru", 0.512, 0.924, 36.562], ["Ru", 2.236, 13.199, 36.562], ["Ru", 3.961, 10.744, 36.562], ["Ru", 0.512, 8.289, 36.562], ["Ru", 2.236, 5.834, 36.562], ["Al", 1.374, 3.379, 36.562], ["Al", 3.099, 0.924, 36.562], ["Al", 4.823, 13.199, 36.562], ["Al", 1.374, 10.744, 36.562], ["Al", 3.099, 8.289, 36.562], ["Al", 4.823, 5.834, 36.562], ["Ru", 2.236, 2.152, 38.664], ["Ru", 3.961, 14.427, 38.664], ["Ru", 0.512, 11.972, 38.664], ["Ru", 2.236, 9.517, 38.664], ["Ru", 3.961, 7.062, 38.664], ["Ru", 0.512, 4.607, 38.664], ["Al", 4.823, 2.152, 38.664], ["Al", 1.374, 14.427, 38.664], ["Al", 3.099, 11.972, 38.664], ["Al", 4.823, 9.517, 38.664], ["Al", 1.374, 7.062, 38.664], ["Al", 3.099, 4.607, 38.664], ["Al", 0.917, 13.501, 14.785], ["Al", 4.189, 1.243, 14.991], ["Al", 2.547, 3.683, 14.944], ["Al", 0.872, 6.115, 14.877], ["Al", 4.372, 8.633, 14.775], ["Al", 2.576, 10.984, 14.837], ["Ru", 3.528, 13.439, 14.95], ["Ru", 1.604, 1.239, 14.776], ["Ru", 5.112, 3.686, 14.882], ["Ru", 3.478, 6.104, 14.79], ["Ru", 1.816, 8.541, 15.014], ["Ru", 5.164, 11.071, 15.013], ["Al", 4.333, 12.293, 12.745], ["Al", 2.614, 14.665, 12.754], ["Al", 0.802, 2.515, 12.736], ["Al", 4.336, 4.865, 12.757], ["Al", 2.582, 7.417, 12.73], ["Al", 0.886, 9.809, 12.794], ["Ru", 1.739, 12.238, 12.837], ["Ru", -0.002, 0.037, 12.847], ["Ru", 3.389, 2.425, 12.862], ["Ru", 1.745, 4.928, 12.849], ["Ru", 0.016, 7.363, 12.841], ["Ru", 3.471, 9.835, 12.82], ["Al", 2.595, 11.047, 10.691], ["Al", 0.856, 13.505, 10.716], ["Al", 4.293, 1.224, 10.708], ["Al", 2.574, 3.678, 10.711], ["Al", 0.875, 6.137, 10.703], ["Al", 4.318, 8.588, 10.698], ["Ru", 0.01, 11.045, 10.692], ["Ru", 3.448, 13.496, 10.678], ["Ru", 1.707, 1.222, 10.694], ["Ru", 5.16, 3.682, 10.672], ["Ru", 3.461, 6.134, 10.693], ["Ru", 1.728, 8.605, 10.687], ["N", 1.097, 7.173, 16.527], ["N", 3.641, 8.636, 16.531], ["N", 1.163, 10.121, 16.472], ["N", 3.612, 11.602, 16.409], ["N", 1.106, 13.074, 16.621], ["N", 3.845, 14.668, 16.553], ["N", 1.103, 1.319, 16.662], ["N", 3.785, 2.758, 16.417], ["N", 1.221, 4.235, 16.489], ["N", 3.735, 5.698, 16.667], ["Ti", 2.016, 5.712, 17.612], ["Ti", 4.574, 7.183, 17.618], ["Ti", 1.984, 8.65, 17.679], ["Ti", 4.574, 10.132, 17.571], ["Ti", 1.969, 11.568, 17.678], ["Ti", 4.567, 13.093, 17.538], ["Ti", 2.025, 14.565, 17.475], ["Ti", 4.627, 1.298, 17.77], ["Ti", 2.045, 2.761, 17.638], ["Ti", 4.64, 4.237, 17.583], ["N", 2.846, 7.193, 18.918], ["N", 0.254, 8.67, 18.896], ["N", 2.859, 10.132, 18.895], ["N", 0.258, 11.602, 18.869], ["N", 2.871, 13.087, 18.878], ["N", 0.295, 14.538, 18.919], ["N", 2.867, 1.287, 18.908], ["N", 0.306, 2.785, 18.92], ["N", 2.887, 4.238, 18.906], ["N", 0.284, 5.716, 18.912], ["Ti", 3.713, 5.718, 20.135], ["Ti", 1.127, 7.188, 20.141], ["Ti", 3.722, 8.682, 20.104], ["Ti", 1.13, 10.136, 20.136], ["Ti", 3.747, 11.585, 20.1], ["Ti", 1.137, 13.092, 20.095], ["Ti", 3.705, 14.548, 20.121], ["Ti", 1.185, 1.302, 20.139], ["Ti", 3.75, 2.787, 20.14], ["Ti", 1.136, 4.237, 20.117], ["N", 4.588, 7.193, 21.353], ["N", 2.0, 8.663, 21.359], ["N", 4.59, 10.136, 21.357], ["N", 2.007, 11.61, 21.341], ["N", 4.591, 13.074, 21.344], ["N", 2.008, 14.541, 21.348], ["N", 4.597, 1.289, 21.351], ["N", 2.013, 2.774, 21.36], ["N", 4.595, 4.253, 21.359], ["N", 2.002, 5.722, 21.356], ["Ti", 0.294, 5.71, 22.576], ["Ti", 2.879, 7.202, 22.579], ["Ti", 0.272, 8.669, 22.59], ["Ti", 2.872, 10.136, 22.587], ["Ti", 0.287, 11.607, 22.579], ["Ti", 2.867, 13.078, 22.574], ["Ti", 0.3, 14.548, 22.574], ["Ti", 2.865, 1.285, 22.576], ["Ti", 0.273, 2.775, 22.587], ["Ti", 2.868, 4.246, 22.58], ["N", 1.146, 7.197, 23.809], ["N", 3.738, 8.675, 23.814], ["N", 1.154, 10.14, 23.813], ["N", 3.742, 11.603, 23.815], ["N", 1.156, 13.077, 23.799], ["N", 3.74, 14.553, 23.797], ["N", 1.15, 1.294, 23.805], ["N", 3.733, 2.767, 23.805], ["N", 1.144, 4.236, 23.806], ["N", 3.727, 5.712, 23.803], ["Ti", 1.996, 5.704, 25.025], ["Ti", 4.555, 7.182, 25.023], ["Ti", 2.043, 8.673, 25.036], ["Ti", 4.625, 10.122, 25.065], ["Ti", 2.001, 11.625, 25.05], ["Ti", 4.619, 13.085, 25.01], ["Ti", 2.016, 14.539, 25.038], ["Ti", 4.603, 1.296, 25.026], ["Ti", 2.02, 2.762, 25.026], ["Ti", 4.603, 4.248, 25.047], ["N", 2.888, 7.202, 26.262], ["N", 0.282, 8.684, 26.248], ["N", 2.883, 10.133, 26.282], ["N", 0.316, 11.608, 26.293], ["N", 2.888, 13.088, 26.246], ["N", 0.308, 14.547, 26.251], ["N", 2.883, 1.286, 26.248], ["N", 0.274, 2.767, 26.248], ["N", 2.85, 4.248, 26.257], ["N", 0.257, 5.699, 26.239], ["Ti", 3.699, 5.721, 27.553], ["Ti", 1.121, 7.196, 27.376], ["Ti", 3.73, 8.654, 27.687], ["Ti", 1.192, 10.144, 27.675], ["Ti", 3.771, 11.647, 27.482], ["Ti", 1.157, 13.089, 27.577], ["Ti", 3.751, 14.563, 27.479], ["Ti", 1.147, 1.297, 27.533], ["Ti", 3.716, 2.77, 27.534], ["Ti", 1.094, 4.237, 27.568], ["N", 4.67, 7.169, 28.499], ["N", 1.918, 8.549, 28.561], ["N", 4.644, 10.19, 28.629], ["N", 2.159, 11.667, 28.662], ["N", 4.613, 13.118, 28.644], ["N", 2.075, 14.544, 28.654], ["N", 4.617, 1.282, 28.64], ["N", 1.987, 2.788, 28.501], ["N", 4.502, 4.234, 28.646], ["N", 1.938, 5.709, 28.779], ["Ru", 4.062, 7.069, 30.362], ["Ru", 0.588, 4.641, 30.274], ["Ru", 2.244, 2.204, 30.31], ["Ru", 3.812, 14.599, 30.128], ["Ru", 0.517, 11.771, 30.027], ["Ru", 2.216, 9.455, 30.302], ["Al", 1.461, 7.05, 30.238], ["Al", 3.157, 4.637, 30.233], ["Al", 4.868, 2.204, 30.337], ["Al", 1.241, 14.363, 30.357], ["Al", 3.101, 12.031, 30.337], ["Al", 4.787, 9.465, 30.42], ["Ru", 2.287, 5.848, 32.342], ["Ru", 3.954, 3.378, 32.324], ["Ru", 0.498, 0.915, 32.321], ["Ru", 2.198, 13.193, 32.298], ["Ru", 3.943, 10.775, 32.333], ["Ru", 0.533, 8.26, 32.382], ["Al", 4.873, 5.8, 32.416], ["Al", 1.364, 3.406, 32.386], ["Al", 3.095, 0.896, 32.435], ["Al", 4.786, 13.202, 32.309], ["Al", 1.348, 10.751, 32.384], ["Al", 3.106, 8.313, 32.441], ["Ru", 0.524, 4.602, 34.486], ["Ru", 2.223, 2.154, 34.473], ["Ru", 3.956, 14.409, 34.461], ["Ru", 0.498, 11.982, 34.453], ["Ru", 2.233, 9.529, 34.484], ["Ru", 3.984, 7.062, 34.488], ["Al", 3.112, 4.604, 34.464], ["Al", 4.81, 2.149, 34.458], ["Al", 1.369, 14.428, 34.459], ["Al", 3.08, 11.976, 34.461], ["Al", 4.823, 9.521, 34.462], ["Al", 1.397, 7.059, 34.479]]}, "run_times": ["r²SCAN relaxation of a bulk crystal, in our DFT code (2 atoms): 8 s on 16 vCPUs (AMD EPYC).", "r²SCAN relaxation of a bulk crystal, in our DFT code (2 atoms): 5 s on 8 vCPUs (AMD EPYC).", "r²SCAN relaxation of the bulk crystals on their common plane lattice, in our DFT code (2 atoms): 121 s on 16 vCPUs (AMD EPYC).", "search for the stack's forms with the learned potentials PET-MAD-XS and PET-MAD, 2 runs (230 atoms): 912 to 1,134 s each on 16 vCPUs (AMD EPYC, Intel Xeon).", "r²SCAN relaxation of the stack, in our DFT code, 4 runs (228 to 230 atoms): 1,191 to 1,740 s each on 32 vCPUs (AMD EPYC, Intel Xeon).", "r²SCAN single point of a strained bulk crystal, in our DFT code (2 atoms): 62 s on 16 vCPUs (AMD EPYC).", "r²SCAN single point, in our DFT code, 2 runs (170 to 230 atoms): 141 to 250 s each on one H100.", "r²SCAN relaxation of one of the parted halves, in our DFT code (170 atoms): 28 s on one H100.", "PBEsol relaxation of a bulk crystal, in our DFT code (2 atoms): 12 s on 16 vCPUs (AMD EPYC).", "PBEsol single point, in our DFT code, 2 runs (170 to 230 atoms): 33 to 42 s each on one H100.", "RPBE relaxation of a bulk crystal, in our DFT code (2 atoms): 10 s on 16 vCPUs (AMD EPYC).", "RPBE single point, in our DFT code, 2 runs (170 to 230 atoms): 32 to 48 s each on one H100.", "r²SCAN relaxation of one of the parted halves, in our DFT code, 2 runs (60 atoms): 165 to 546 s each on 16 vCPUs (AMD EPYC 9755, Intel Xeon).", "r²SCAN single point, in our DFT code, 2 runs (60 atoms): 1,248 to 1,489 s each on 16 vCPUs (AMD EPYC, Intel Xeon).", "PBEsol single point, in our DFT code (60 atoms): 250 s on 16 vCPUs (AMD EPYC).", "RPBE single point, in our DFT code (60 atoms): 271 s on 16 vCPUs (AMD EPYC).", "r²SCAN transmission in our DFT code (350 atoms): 170 s on one H100.", "PBEsol transmission in our DFT code (350 atoms): 132 s on one H100.", "LAK transmission in our DFT code (350 atoms): 167 s on one H100."]}